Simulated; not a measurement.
{"formula": "Zn4SeS3", "space_group": "R3m", "property": "self-trapping of a carrier as a small polaron", "of": {"carrier": "hole"}, "method": {"name": "r²SCAN supercell at one k-point, searched from several distortions in PBEsol, with the carrier's self-interaction avoided by taking its energy from an orbital of the distorted, neutral cell and its forces from a run with a twentieth of it", "program": "VASP 6.6.1, with our DFT code for the permittivities", "known_error": "In 34 cases in oxides and halides, of which only three were free holes, it agreed with measurement on whether a carrier traps itself."}, "notes": ["Only a few of the crystal's bonds and sites were distorted, so a trap elsewhere isn't ruled out.", "The remaining notes are on the crystal's structure and ground state.", "The gap in r²SCAN is typically 20 to 30% too narrow, by our tests."], "values": {"trapping_energy_eV": 0.0}, "structure": {"cell": {"a": 3.859, "c": 37.837}, "sites": [["Zn", "3a", 0, 0, 0], ["Zn", "3a", 0, 0, 0.2445], ["Zn", "3a", 0, 0, 0.4963], ["Zn", "3a", 0, 0, 0.748], ["Se", "3a", 0, 0, 0.3092], ["S", "3a", 0, 0, 0.0615], ["S", "3a", 0, 0, 0.558], ["S", "3a", 0, 0, 0.8097]], "relaxed_in": "r²SCAN", "starting_structure": "a calculated one from the Alexandria database"}, "ground_state": {"method": "r²SCAN", "program": "our DFT code", "energy_above_hull_meV_per_atom": 10, "magnetic_order": "none"}, "notes_on_the_results": {"notes": ["The supercell has 56 atoms, and its images lie 10.2 Å apart. In that cell, at one mean-value k-point, away from Γ, VASP relaxed six starting distortions with PBEsol, in which none bound the hole, and then the likeliest of them with r²SCAN. In r²SCAN, at that k-point, the undistorted cell's highest filled orbital is 67% on Se, 24% on Zn and 9% on S, counting only what lies within spheres about the atoms.", "No self-trapped hole was found. From the likeliest starting structure it spread too far to count as localised in both functionals, even when the forces that it exerts on the atoms were artificially increased. So the trapping energy is given as 0. A large polaron, wider than the cell, isn't ruled out.", "A starting distortion around a single atom was calculated for Se, S and Zn. A lower state may have been missed, since the starting structures covered two of the three sites of S and one of the four sites of Zn. The valence-band top is mixed with Zn's 3d levels, which r²SCAN puts too high. That favours a free hole, so a hole that would trap itself may have been missed."]}, "run_times": {"this_property": ["Our DFT code, r²SCAN single point (8 atoms, 100 k-points): 6 s on 4 vCPUs (AMD EPYC).", "Our DFT code, r²SCAN DFPT Γ-point phonons, permittivity and Born charges with their ground state (8 atoms, 98 k-points, 392-point k-mesh for the density and further k-points of its own for the field's response): 34 s on 16 vCPUs (AMD EPYC)."]}}